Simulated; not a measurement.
{"material": "amorphous SiO₂/largely crystalline HfO₂ with an oxide layer of 50% Al and 50% Bi", "family": "dipole layers between amorphous silica and largely crystalline hafnia", "design": {"dopant": "Bi", "codopant": "Al", "share": 50}, "added_cations_1e14_per_cm2": {"Al": 3.63, "Bi": 3.63}, "method": "Learned potentials made this structure. NEP89 quenched the two films, and PET-MAD relaxed them, and then, with every mass set to 25 u, melted the middle of the stack at 5000 K, held it at 3200 K for 4.5 ps, cooled it to 1400 K in 9 ps and then to 100 K, and relaxed it. r²SCAN at 500 eV (PAW, Γ point, dipole correction) then relaxed it for up to 12 steps, towards 0.12 eV/Å. Atoms tagged 0 stayed where the potentials put them, and those tagged 2 moved as one body. The undoped stacks' and crystalline oxides' values were calculated beforehand in the DFT code, with the same PAW files. A threshold shift is the vacuum step of a blank, which is the same stack with a layer of HfO₂, less this stack's.", "check_against_measurements": "This method missed its check: for six elements, differences between mean shifts were 0.32 V off, where 0.25 was allowed and predicting no change gives 0.44. That supports a large change's direction, and not its size. The other quantities are unchecked. Measured with Al alone, in other stacks: +40 mV for each 10¹⁴/cm² (Suarez-Segovia et al., IEEE Electron Device Letters), and +0.12 V for 0.56 nm of its oxide (Zheng et al., IEEE Transactions on Electron Devices, 2022). No measured shift was compared for Bi.", "limits": "There is no silicon channel, gate metal or fixed charge, and the layer was put at the interface by hand. The potentials have no explicit long-range electrostatics. PET-MAD's energies favour large dipoles more than r²SCAN's do, so it probably exaggerates differences between layers. The slab's free faces can set its gap. The melt's height is fixed by an assumed volume for each oxide, which the added thickness mostly repeats.", "note": "This is one small glass. Its step scatters from glass to glass by 0.6 to 1.2 V, depending on the layer, so only the mean of many is a prediction. A state's shares are as the DFT code divides it among the atoms, and another division would give other shares.", "zero_of_the_shifts": "The blank only adds HfO₂ to HfO₂, which should shift nothing, yet its vacuum step lies 0.26 ± 0.05 V from that of the stack with no layer, for an unknown cause. So the zero of these shifts is unsure by about that much, and those from the blank were mostly more negative than the measured ones.", "threshold_shift_of_all_cells_V": {"mean": -0.333, "standard_error": 0.073, "cells": 126, "mean_from_the_stack_with_no_layer": -0.07}, "r2SCAN": {"vacuum_step_hafnia_less_silica_eV": -1.469, "slab_gap_eV": 3.533, "highest_filled_state_shares": {"O": 0.75, "Si": 0.01, "Hf": 0.02, "Bi": 0.21, "Al": 0.01}, "lowest_empty_state_shares": {"O": 0.4, "Si": 0.01, "Hf": 0.04, "Bi": 0.52, "Al": 0.03}, "threshold_shift_V": -0.208, "largest_force_left_eV_per_angstrom": 0.082, "dopants": {"Al": {"effective_coordination_number": 4.39, "oxygen_bond_angstrom": 1.791, "share_of_its_oxygens_on_Si": 0.25, "share_of_its_oxygens_on_Hf": 0.81}, "Bi": {"effective_coordination_number": 3.55, "oxygen_bond_angstrom": 2.192, "share_of_its_oxygens_on_Si": 0.36, "share_of_its_oxygens_on_Hf": 0.64}}, "Si_O_Si_bridges": 43, "oxygens_on_one_Si": 10, "O_O_bonds": 0}, "structure_from_the_learned_potentials": {"cell_angstrom": [10.5, 10.5, 29.0], "elements": "O O O O Si O O Si Si Si O O Si O O O O Si Si O O O O O Si Si O Si O O O O O Si Si Si O Si Si Si Si O O O O O O Si O O O O O O O O O O Si Si Si O O Si O O Si O O O Si O O O Hf O O Hf O O O Hf O O Hf O Hf Hf O O O O Hf Hf Hf O O O Hf Hf O O O O O O O Hf Hf Hf Hf O O Hf Hf O O O O Hf O O Hf Hf O Hf O Hf O O O Hf O O O O O O Hf O O O O O O O O O Bi Al Al Bi O O Al Al O O Bi O O O Bi O", "tags": "01001011111001110110111010011010100000000111001001101010000100000110111021211212122221222112111221122222221111111222111112112112121212122222121111111111111111111111", "positions_angstrom": [[6.782, 2.084, 7.388], [7.994, 8.451, 10.733], [2.41, 1.189, 8.186], [6.141, 0.869, 5.149], [1.94, 5.334, 12.163], [6.708, 7.78, 6.417], [5.782, 7.479, 11.751], [10.446, 2.092, 10.74], [0.069, 5.102, 9.705], [6.837, 8.736, 11.895], [0.537, 1.798, 14.928], [4.824, 8.987, 5.27], [7.979, 6.825, 6.835], [0.853, 9.557, 16.069], [4.608, 6.174, 9.772], [1.425, 5.318, 10.612], [10.348, 5.186, 8.071], [2.402, 0.472, 9.64], [8.364, 7.172, 9.752], [9.706, 1.882, 7.791], [1.403, 1.416, 10.503], [1.268, 7.138, 14.933], [10.169, 3.565, 10.098], [5.014, 4.557, 7.586], [5.208, 0.847, 10.975], [10.426, 5.354, 6.455], [1.465, 5.712, 6.003], [1.175, 2.753, 16.133], [2.034, 9.424, 9.28], [2.702, 5.34, 8.281], [5.742, 3.193, 15.967], [10.083, 3.88, 5.899], [3.767, 0.367, 10.468], [9.359, 0.531, 8.625], [7.016, 2.098, 5.776], [4.957, 0.007, 5.877], [5.346, 5.989, 5.327], [6.513, 0.741, 8.246], [1.21, 9.049, 7.909], [5.143, 7.518, 5.937], [9.977, 2.309, 6.245], [7.158, 6.107, 9.97], [2.429, 6.822, 12.591], [2.754, 2.666, 15.899], [9.336, 6.486, 5.96], [7.905, 10.429, 8.264], [5.998, 10.129, 11.686], [2.366, 6.455, 7.154], [0.948, 1.643, 5.91], [4.985, 2.187, 11.9], [6.092, 1.255, 9.697], [7.331, 5.355, 7.024], [9.667, 6.354, 10.251], [8.602, 1.874, 5.436], [4.095, 3.624, 9.894], [1.222, 7.476, 7.699], [6.362, 3.542, 5.376], [3.753, 7.246, 6.8], [2.174, 0.802, 6.59], [5.81, 6.148, 10.849], [5.979, 4.816, 6.305], [10.334, 9.829, 8.184], [5.356, 10.391, 7.475], [4.13, 4.898, 8.902], [1.809, 9.721, 6.562], [3.152, 4.223, 12.276], [4.453, 3.671, 11.492], [3.577, 0.885, 5.769], [9.396, 0.992, 10.162], [5.648, 4.778, 11.73], [2.248, 7.923, 13.808], [8.545, 7.534, 8.155], [7.653, 5.6, 22.025], [7.472, 6.63, 18.348], [2.401, 6.719, 22.321], [2.419, 7.209, 20.187], [0.82, 4.885, 13.249], [9.403, 1.468, 22.323], [3.692, 4.239, 17.913], [7.651, 8.126, 21.833], [6.27, 6.802, 15.742], [4.151, 4.136, 23.421], [4.143, 2.879, 21.838], [5.902, 8.092, 23.784], [2.401, 1.47, 22.323], [3.681, 8.291, 14.443], [5.903, 6.718, 22.316], [4.15, 9.385, 23.419], [2.404, 5.285, 23.851], [7.322, 8.738, 13.426], [7.464, 1.796, 18.232], [0.648, 8.126, 21.835], [7.793, 8.268, 19.7], [9.165, 5.571, 17.948], [4.327, 8.179, 19.771], [5.904, 5.284, 23.845], [0.649, 2.876, 21.84], [5.947, 6.91, 20.281], [5.828, 0.324, 18.548], [5.902, 1.468, 22.321], [9.402, 2.841, 23.793], [2.399, 8.092, 23.791], [5.901, 0.032, 23.848], [2.402, 0.034, 23.849], [4.151, 0.353, 22.029], [7.651, 2.876, 21.837], [5.935, 9.377, 20.03], [0.478, 8.284, 19.657], [7.596, 3.016, 19.773], [0.659, 3.192, 19.628], [2.493, 5.757, 18.598], [4.013, 9.642, 18.428], [7.584, 9.752, 18.329], [0.651, 9.381, 23.42], [7.652, 9.38, 23.418], [9.402, 0.031, 23.849], [9.162, 4.186, 19.529], [9.764, 8.498, 17.949], [6.044, 0.393, 16.447], [7.373, 1.834, 16.183], [9.353, 9.493, 20.198], [7.652, 0.351, 22.031], [9.861, 3.272, 13.894], [4.002, 3.03, 19.714], [9.401, 8.089, 23.787], [9.407, 0.172, 18.405], [0.68, 4.889, 18.324], [7.653, 4.134, 23.418], [5.797, 1.709, 20.203], [9.401, 5.283, 23.847], [9.487, 6.89, 20.093], [0.652, 4.133, 23.424], [2.362, 1.876, 20.101], [5.901, 2.844, 23.789], [1.582, 7.471, 17.893], [0.652, 0.35, 22.03], [0.654, 5.598, 22.031], [2.4, 2.843, 23.795], [9.404, 6.717, 22.318], [4.143, 8.128, 21.835], [9.512, 1.719, 19.994], [4.151, 5.602, 22.03], [5.984, 4.235, 19.412], [9.88, 6.503, 16.293], [8.077, 4.332, 16.836], [2.42, 4.391, 20.11], [9.061, 5.157, 14.116], [4.411, 6.69, 18.371], [10.354, 10.282, 14.377], [0.129, 5.741, 14.824], [5.94, 5.887, 18.82], [5.743, 8.666, 15.027], [0.808, 2.255, 17.67], [0.994, 10.173, 18.925], [4.221, 3.023, 16.744], [0.432, 7.908, 16.628], [1.401, 9.229, 13.328], [10.188, 2.182, 12.312], [6.998, 4.971, 14.994], [9.044, 0.67, 16.466], [0.448, 4.117, 15.646], [8.149, 2.514, 14.447], [2.378, 0.189, 17.457], [4.33, 1.804, 18.068]]}, "structure_after_r2SCAN": {"cell_angstrom": [10.5, 10.5, 29.0], "elements": "O O O O Si O O Si Si Si O O Si O O O O Si Si O O O O O Si Si O Si O O O O O Si Si Si O Si Si Si Si O O O O O O Si O O O O O O O O O O Si Si Si O O Si O O Si O O O Si O O O Hf O O Hf O O O Hf O O Hf O Hf Hf O O O O Hf Hf Hf O O O Hf Hf O O O O O O O Hf Hf Hf Hf O O Hf Hf O O O O Hf O O Hf Hf O Hf O Hf O O O Hf O O O O O O Hf O O O O O O O O O Bi Al Al Bi O O Al Al O O Bi O O O Bi O", "tags": "01001011111001110110111010011010100000000111001001101010000100000110111021211212122221222112111221122222221111111222111112112112121212122222121111111111111111111111", "positions_angstrom": [[6.782, 2.084, 7.388], [7.996, 8.428, 10.742], [2.41, 1.189, 8.186], [6.141, 0.869, 5.149], [1.991, 5.317, 12.129], [6.708, 7.78, 6.417], [5.785, 7.45, 11.749], [10.483, 2.085, 10.724], [0.081, 5.095, 9.702], [6.84, 8.701, 11.907], [0.711, 1.703, 14.904], [4.824, 8.987, 5.27], [7.979, 6.825, 6.835], [1.029, 9.443, 16.109], [4.605, 6.164, 9.78], [1.448, 5.318, 10.59], [10.348, 5.186, 8.071], [2.425, 0.459, 9.634], [8.368, 7.161, 9.751], [9.706, 1.882, 7.791], [1.441, 1.413, 10.495], [1.351, 7.084, 14.906], [10.2, 3.554, 10.086], [5.014, 4.557, 7.586], [5.229, 0.814, 10.981], [10.426, 5.354, 6.455], [1.465, 5.712, 6.003], [1.391, 2.655, 16.091], [2.043, 9.416, 9.273], [2.702, 5.34, 8.281], [5.922, 3.062, 15.99], [10.083, 3.88, 5.899], [3.794, 0.336, 10.453], [9.359, 0.531, 8.625], [7.016, 2.098, 5.776], [4.957, 0.007, 5.877], [5.346, 5.989, 5.327], [6.513, 0.741, 8.246], [1.21, 9.049, 7.909], [5.143, 7.518, 5.937], [9.977, 2.309, 6.245], [7.158, 6.099, 9.947], [2.497, 6.795, 12.556], [2.962, 2.53, 15.83], [9.336, 6.486, 5.96], [7.905, 10.429, 8.264], [6.015, 10.103, 11.707], [2.366, 6.455, 7.154], [0.948, 1.643, 5.91], [4.999, 2.16, 11.892], [6.111, 1.235, 9.707], [7.331, 5.355, 7.024], [9.667, 6.334, 10.256], [8.602, 1.874, 5.436], [4.108, 3.606, 9.872], [1.222, 7.476, 7.699], [6.362, 3.542, 5.376], [3.753, 7.246, 6.8], [2.174, 0.802, 6.59], [5.823, 6.128, 10.84], [5.979, 4.816, 6.305], [10.334, 9.829, 8.184], [5.356, 10.391, 7.475], [4.13, 4.898, 8.902], [1.809, 9.721, 6.562], [3.192, 4.2, 12.25], [4.484, 3.641, 11.465], [3.577, 0.885, 5.769], [9.421, 0.99, 10.158], [5.686, 4.741, 11.696], [2.372, 7.862, 13.806], [8.545, 7.534, 8.155], [7.825, 5.448, 22.005], [7.643, 6.443, 18.327], [2.573, 6.568, 22.301], [2.583, 7.061, 20.17], [0.887, 4.856, 13.218], [9.575, 1.316, 22.303], [3.835, 4.086, 17.893], [7.823, 7.975, 21.813], [6.39, 6.571, 15.739], [4.323, 3.984, 23.401], [4.315, 2.727, 21.818], [6.074, 7.94, 23.764], [2.573, 1.319, 22.303], [3.82, 8.101, 14.468], [6.075, 6.566, 22.296], [4.322, 9.233, 23.399], [2.576, 5.134, 23.831], [7.336, 8.662, 13.435], [7.672, 1.607, 18.246], [0.82, 7.974, 21.815], [7.948, 8.094, 19.676], [9.31, 5.364, 17.899], [4.489, 8.029, 19.748], [6.076, 5.132, 23.825], [0.821, 2.725, 21.82], [6.112, 6.75, 20.254], [5.992, 0.169, 18.529], [6.074, 1.317, 22.301], [9.574, 2.689, 23.773], [2.571, 7.941, 23.771], [6.073, -0.119, 23.828], [2.574, -0.117, 23.829], [4.323, 0.202, 22.009], [7.823, 2.724, 21.817], [6.095, 9.218, 20.011], [0.637, 8.128, 19.639], [7.758, 2.859, 19.765], [0.826, 3.044, 19.613], [2.646, 5.605, 18.585], [4.175, 9.495, 18.409], [7.727, 9.565, 18.293], [0.823, 9.23, 23.4], [7.824, 9.229, 23.398], [9.574, -0.121, 23.83], [9.313, 4.03, 19.509], [9.919, 8.367, 17.934], [6.228, 0.282, 16.44], [7.561, 1.72, 16.194], [9.493, 9.332, 20.183], [7.824, 0.2, 22.011], [10.0, 3.178, 13.915], [4.168, 2.885, 19.697], [9.573, 7.938, 23.767], [9.528, 0.005, 18.411], [0.834, 4.727, 18.332], [7.825, 3.983, 23.398], [5.969, 1.557, 20.185], [9.573, 5.132, 23.827], [9.657, 6.739, 20.08], [0.824, 3.981, 23.404], [2.537, 1.718, 20.07], [6.073, 2.692, 23.769], [1.722, 7.308, 17.884], [0.824, 0.198, 22.01], [0.826, 5.447, 22.011], [2.572, 2.691, 23.775], [9.576, 6.566, 22.298], [4.315, 7.977, 21.815], [9.686, 1.574, 19.992], [4.323, 5.45, 22.01], [6.148, 4.079, 19.377], [10.025, 6.369, 16.296], [8.256, 4.108, 16.778], [2.595, 4.246, 20.104], [9.171, 5.04, 14.158], [4.571, 6.536, 18.356], [10.495, 10.189, 14.448], [0.255, 5.654, 14.804], [6.099, 5.732, 18.79], [5.852, 8.462, 15.091], [1.04, 2.149, 17.632], [1.14, 10.034, 18.937], [4.391, 2.878, 16.735], [0.581, 7.778, 16.622], [1.595, 9.221, 13.376], [10.253, 2.167, 12.295], [7.097, 4.773, 14.922], [9.239, 0.53, 16.451], [0.671, 4.03, 15.623], [8.309, 2.37, 14.442], [2.516, 0.074, 17.479], [4.501, 1.665, 18.051]]}, "run_times": ["melt and quench of 2 cells with the learned potential PET-MAD, 64 runs (164 atoms): 3,528 to 5,524 s each on 4 vCPUs (AMD EPYC).", "r²SCAN relaxation, 128 runs (164 atoms): 132 to 892 s each on 16 vCPUs (AMD EPYC, Intel Xeon).", "HSE06 single point, 4 runs (164 atoms): 434 to 742 s each on 16 vCPUs (AMD EPYC, Intel Xeon)."]}